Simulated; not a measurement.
{"formula": "Ba2AmTiO6", "space_group": "Fm-3m", "property": "magnetic ordering temperature, exchange couplings and magnons", "method": {"name": "r²SCAN fit to collinear orders' energies, with a classical Monte Carlo", "program": "The DFT code and UppASD 6.0.2", "known_error": "Our tests had too few crystals with such spins to give its error."}, "notes": ["These values belong to the calculated collinear order, which may well not be the real one, and another order would have others.", "The couplings are from the energies of collinear orders, with the relaxed crystal held. 10 runs were made, in cells of up to 40 atoms. The k-meshes have 32 to 64 points. The order's distortion, which is averaged out of the structure, is left out of these runs too. It lowers the calculated order, so the model can understate that order's stability and its ordering temperature.", "The Curie–Weiss temperature is much rougher than an ordering temperature, and can have the wrong sign where couplings compete.", "With the same couplings, quantum spins S would have mean-field and Curie–Weiss temperatures (S + 1)/S times as large as these classical ones.", "The remaining notes are on the crystal's structure and ground state.", "Nearly all the compounds of Am from which the hull is built are copies of like elements' compounds, so a missing competing phase is likelier than usual.", "A partly filled 5f shell has several states in r²SCAN, and a calculation can end in one that is up to 0.1 eV per atom above the lowest, with another gap and another ranking of the magnetic orders. In our tests against measurement, r²SCAN bound trivalent americium too weakly, by about 0.8 eV for each Am atom, and tetravalent by 0.4. So it can make americium divalent where it really isn't.", "r²SCAN puts the filled 5f levels of americium too high and the empty ones too low, so the real gap may be much wider than r²SCAN's, as it was by 1.5 to 2 eV in our tests of three dioxides.", "r²SCAN can choose the wrong magnetic order, or give one to a crystal that really has none."], "caution": "Some of these results are doubtful; see the notes after them.", "values": {"neel_temperature_K": null}, "structure": {"cell": {"a": 8.375}, "sites": [["Ba", "8c", 0.25, 0.25, 0.25], ["Am", "4a", 0, 0, 0], ["Ti", "4b", 0.5, 0.5, 0.5], ["O", "24e", 0.2638, 0, 0]], "relaxed_in": "r²SCAN", "starting_structure": "a guess, made by putting other elements into another crystal's structure, with its cell estimated from like compounds, by learned potentials and a fit to DFT's volumes"}, "ground_state": {"method": "r²SCAN", "program": "dft", "energy_above_hull_meV_per_atom": 25, "magnetic_order": "antiferromagnetic"}, "notes_on_the_results": {"notes": ["The fit is too poor for any of the figures below to be given as a value. Such a misfit comes from couplings of more than two spins, from orbitals that are filled differently in different orders, or from longer couplings than could be fitted.", "They are fitted to E = −Σ J e·e over pairs of unit vectors, so a positive J favours parallel spins. There are 2 couplings, out to 8.4 Å, which take in those of longer bonds. Of the couplings, 1 is too small to tell from none, and taken as none. The fit misses the energies by 61 meV per spin, where those energies span 240 meV per spin. The spins are Am 5.0 μB, by the orders' net moments. Spin–orbit coupling is left out, and the functional describes the f moments of Am badly, so what follows may be far from the truth.", "The chief couplings in meV, each with the first atom's number of such neighbours and how their spins lie: Am–Am +25.0 (6 at 8.38 Å, opposed).", "All of one atom's couplings add up to: Am −150 meV. In such a sum each counts as positive where it favours this order. In the model, parallel spins lie 150 meV per spin below this order, with the structure held.", "Cooled in UppASD, the model ends in a spiral or canted state, 150 meV per spin below this order. In that state the Am–Am pairs at 8.38 Å that are opposed in this order have a mean cosine of +1.00.", "In a classical Monte Carlo (UppASD) the cooled state orders at 424 K, against 581 K in mean field. That state isn't the collinear order that was calculated. The order's stiffness depends on distant couplings, which stand in for all longer ones, so the Monte Carlo's figure is rough. The Curie–Weiss temperature is +581 K for these classical spins.", "The remaining notes are on the crystal's structure and ground state.", "The ground state's moments on americium are the spins alone, without the orbital moments that spin–orbit coupling brings. The real moments on americium, and their order, may be quite different, or they may vanish.", "A distortion to a lower symmetry strains the crystal by up to 1.4% and shifts atoms by up to 0.04 Å, which is averaged out in the structure that is given."]}, "run_times": {"this_property": ["r²SCAN single point, 4 runs (20 atoms, 64 k-points, spin-polarised): 48 to 82 s each on 4 vCPUs (Intel Xeon), summing to 4.3 min.", "r²SCAN single point, 6 runs (40 atoms, spin-polarised): from 25 s (32 k-points) to 90 s (36 k-points) on 16 vCPUs (Intel Xeon), summing to 6.2 min.", "UppASD, classical Heisenberg Monte Carlo temperature scan with the model's ground state (2 spins and 6 couplings per cell, supercells of some thousands of spins): 18 s on 16 vCPUs (AMD EPYC).", "Together these used 2.0 vCPU-hours."]}}